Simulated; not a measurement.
{"formula": "Hf3Nb2B6", "space_group": "Cmmm", "property": "plasma frequency and Fermi velocity", "method": {"name": "r²SCAN", "program": "The DFT code and BoltzTraP2 26.3.1", "known_error": "In our tests on 28 metals, its plasma frequencies missed the measured ones by 13% in the median and were mostly too high, most of all in the magnets Fe and FeSn, at 1.7 and 2.6 times the measured."}, "notes": ["BoltzTraP2 interpolated the bands from 818 irreducible k-points. The sums over the Fermi surface are at 300 K, without spin–orbit coupling. The plasma frequency is Drude's, unscreened. All electrons are taken to have one mean free path λ, which isn't calculated. Correlations that make electrons heavier are left out."], "structure": {"cell": {"a": 3.167, "b": 23.418, "c": 3.415}, "sites": [["Hf", "2a", 0, 0, 0], ["Hf", "4j", 0, 0.1927, 0.5], ["Nb", "4i", 0, 0.3883, 0], ["B", "4i", 0, 0.2708, 0], ["B", "4j", 0, 0.0806, 0.5], ["B", "4j", 0, 0.4605, 0.5]], "relaxed_in": "r²SCAN", "starting_structure": "a calculated one, made by putting other elements into a structure from the Materials Project or the Crystallography Open Database and relaxing it with the learned potential PET-OMat"}, "values": {"plasma_frequency_eV": 4.26, "rms_fermi_velocity_1e5_m_per_s": 5.66, "resistivity_times_mean_free_path_1e-16_ohm_m2": 16.4, "lowest_plasma_frequency_eV": 2.87, "highest_plasma_frequency_eV": 6.01, "resistivity_times_mean_free_path_along_best_axis_1e-16_ohm_m2": 8.41, "resistivity_times_mean_free_path_along_worst_axis_1e-16_ohm_m2": 35.0}, "ground_state": {"method": "r²SCAN", "program": "dft", "energy_above_hull_meV_per_atom": 9, "magnetic_order": "none"}, "notes_on_the_results": {"notes": ["The plasma frequency is 6.01 eV along a, 3.17 along c and 2.87 along b, with a root mean square of 4.26. On their own k-mesh, these sums have 0.25 states per eV and atom at the Fermi level.", "The resistivity times λ is 8.41 × 10⁻¹⁶ Ω m² along a, 28.5 along c and 35.0 along b, with a harmonic mean of 16.4."]}, "run_times": {"this_property": ["r²SCAN single point with band energies, 5 runs (11 atoms, 480 k-points): from 6 s (bands at 128 k-points) to 15 s (bands at 320 k-points) on 16 vCPUs (AMD EPYC), summing to 55 s.", "BoltzTraP2, band interpolation and Boltzmann transport, 3 runs (11 atoms, 5 bands): from 6 s (128 irreducible k-points) to 9 s (818 irreducible k-points) on 4 vCPUs (AMD EPYC), summing to 21 s.", "Together these used 16 vCPU-minutes."]}}